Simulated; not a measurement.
{"formula": "Ta5Ge3", "space_group": "I4/mcm", "property": "phonon-limited electrical resistivity", "method": {"name": "Harmonic phonons and their coupling to the electrons by linear response in r²SCAN, without spin–orbit coupling, and then the Boltzmann equation, whose result our own script scales to the converged plasma energy", "program": "dft", "known_error": "In our tests it gave 0.35 to 1.6 times the measured resistivities of 37 compounds, and typically 0.85 times."}, "notes": ["The mesh of phonons stands for a supercell 12 Å wide. The electrons' smearing of 0.4 eV, with which the phonons were calculated, can hide a weak charge-density wave. For the sums over the Fermi surface, the phonons and their coupling were interpolated onto a much denser mesh.", "The resistivity that is given without an axis is the inverse of the conductivity's mean over directions, the mean free path is a mean too, and the plasma energy a root mean square.", "Spin–orbit coupling is left out, which may matter with Ta.", "In our tests on 20 superconductors, λ in r²SCAN was typically 1.5 times the value inferred from experiment."], "caution": "Some of these results are doubtful; see the notes after them.", "values": {"resistivity_300K_microohm_cm": 33, "resistivity_by_axis_300K_microohm_cm": {"a": 32, "c": 35}, "resistivity_rise_300K_percent_per_K": 0.36, "resistivity_77K_microohm_cm": 5.6, "resistivity_of_8nm_wire_along_best_of_three_axes_300K_microohm_cm": 48, "current_weighted_mean_free_path_300K_nm": 5.6, "drude_lifetime_300K_fs": 9.2, "electronic_thermal_conductivity_by_wiedemann_franz_300K_W_per_m_K": 22, "plasma_energy_eV": 4.0, "plasma_energy_by_axis_eV": {"a": 4.1, "c": 3.9}, "root_mean_square_fermi_speed_1e6_m_per_s": 0.52, "states_of_both_spins_at_fermi_level_per_eV_per_atom": 0.37, "electron_phonon_coupling_lambda": 0.46, "transport_electron_phonon_coupling": 0.45, "phonon_energy_below_which_half_of_the_transport_coupling_lies_meV": 14, "phonon_energy_below_which_half_of_the_resistivity_at_77K_lies_meV": 13}, "measured": ["Measured: resistivity 159.9 μΩ cm (α, 298 K)."], "structure": {"cell": {"a": 6.627, "c": 12.023}, "sites": [["Ta", "4c", 0, 0, 0], ["Ta", "16l", 0.1608, 0.6608, 0.1539], ["Ge", "4a", 0, 0, 0.25], ["Ge", "8h", 0.364, 0.864, 0]], "relaxed_in": "r²SCAN", "starting_structure": "a calculated one from the Materials Project"}, "ground_state": {"method": "r²SCAN", "program": "dft", "energy_above_hull_meV_per_atom": 0, "magnetic_order": "none"}, "notes_on_the_results": {"notes": ["In μΩ cm, the resistivity is 1207 times the transport coupling, λ_tr, over the square of the plasma energy in eV, times 0.97 for how fully 300 K excites the phonons, and times 1.00 for the rest: the current favours the states that scatter least, and the bands change within kT of the Fermi level. The rise with temperature and the value at 77 K are by Ziman's formula, which at 77 K lay 10 to 80% above the full Boltzmann equation in our tests.", "The wire is a square one along a, the best of three directions at right angles, whose walls scatter every electron diffusely. Wires in other directions may differ: in our two tests on cubic metals, they gave up to 7% more in NiAl, and about twice as much in ReO₃.", "The mean free path isn't scaled to the converged plasma energy, and its convergence with the mesh for the Fermi surface wasn't checked. With an eighth of the points on the mesh for the Fermi surface, the resistivity comes out 6% lower, and changes by up to 6% along single directions, and the wire's differs by 7%. That is usually mostly the coarser mesh's own error, and no error bar. The full mesh's density of states is within 3% of the converged one. The phonons' own mesh wasn't refined. The phonons were calculated directly at none of the wavevectors that would double the primitive cell, so an instability there could be missed."]}, "run_times": {"this_property": ["r²SCAN single point, 2 runs (16 atoms): 4 s (32 k-points) and 17 s (392 k-points) on 4 vCPUs (Intel Xeon 6975P-C).", "r²SCAN relaxation (16 atoms, 147 k-points, 4 steps): 5 s on 16 vCPUs (AMD EPYC).", "r²SCAN DFPT electron–phonon coupling with its ground state, Boltzmann resistivity and Eliashberg equations (16 atoms, 243 k-points, 9-point q-mesh, 4,608-point fine k- and q-mesh): 6.5 h on 60 vCPUs (Intel Xeon).", "Together these used 390 vCPU-hours."]}}